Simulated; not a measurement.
{"material": "amorphous Si₆₄C₂₉O₇ at 2.610 g/cm³", "nominal_atomic_percent": {"C": 29.0, "O": 7.0, "Si": 64.0}, "how_its_cells_were_made": "Learned potentials (NEPs) cooled 6 melts of about 100 atoms (starting temperature 3200 to 3600 K) at 7.6 to 130 K/ps, at the stated density. Of several coolings of each, the amorphous one of lowest energy was annealed by the learned potential PET-MAD. The amorphous ones were 6 from the NEP fitted to PBEsol. VASP, in r²SCAN+rVV10 without spin, then relaxed each glass's atoms at 0 K. Springs hindered gas molecules from forming while it was hot, and O from bonding to C or H. The density is an input. So fast a quench leaves far more dangling bonds than a real film has, and the composition may really crystallise or unmix.", "cell": "Number 1 of 6. One cell's values scatter about the glass's.", "atoms_in_the_cell": {"C": 29, "O": 7, "Si": 64}, "structure": {"method": "A learned potential's quench, last relaxed in r²SCAN+rVV10 by our DFT code.", "cubic_cell_side_angstrom": 11.283, "positions_angstrom": {"C": [[3.6, 9.47, 7.53], [4.11, 4.66, 4.2], [1.64, 10.6, 2.5], [5.96, 7.91, 9.0], [10.32, 10.76, 8.95], [5.43, 2.14, 2.82], [1.48, 5.93, 3.22], [5.4, 2.98, 10.87], [0.62, 8.25, 7.85], [2.06, 5.72, 6.34], [4.6, 7.12, 6.13], [1.24, 2.56, 6.8], [0.62, 0.68, 0.32], [4.77, 4.09, 7.44], [9.0, 7.07, 7.95], [3.98, 5.63, 0.9], [10.65, 6.83, 5.32], [6.52, 11.05, 6.92], [9.59, 9.68, 6.14], [4.52, 10.09, 4.55], [2.69, 1.6, 4.11], [1.95, 9.74, 10.26], [3.91, 1.09, 6.84], [3.01, 6.84, 9.21], [4.12, 7.42, 3.05], [3.99, 11.28, 1.26], [1.96, 8.5, 5.08], [1.15, 11.14, 6.78], [10.3, 8.26, 10.64]], "O": [[10.73, 4.11, 6.09], [0.49, 4.2, 1.02], [10.32, 5.35, 10.2], [10.06, 1.28, 6.6], [7.99, 6.5, 10.44], [0.67, 5.18, 8.32], [6.7, 0.64, 0.83]], "Si": [[3.79, 8.31, 4.69], [7.62, 9.67, 6.19], [6.45, 9.89, 4.0], [0.42, 4.45, 2.68], [0.99, 9.31, 3.65], [8.02, 5.78, 6.89], [1.84, 9.37, 6.8], [3.44, 10.29, 9.24], [6.04, 7.1, 3.12], [6.0, 4.99, 4.1], [10.96, 1.04, 10.06], [7.08, 8.84, 1.92], [8.6, 2.08, 4.51], [0.95, 2.29, 3.6], [9.47, 6.73, 9.77], [6.45, 6.22, 9.84], [4.18, 2.78, 4.13], [1.24, 6.71, 4.99], [7.04, 3.21, 3.07], [8.54, 10.19, 9.31], [8.37, 0.42, 0.91], [6.52, 4.47, 8.16], [2.04, 10.85, 0.6], [6.4, 6.85, 5.53], [3.44, 1.25, 8.68], [2.28, 1.24, 5.95], [10.28, 7.96, 6.82], [2.44, 7.99, 10.68], [5.55, 9.62, 9.92], [3.29, 11.26, 3.14], [0.57, 7.42, 2.48], [8.84, 9.38, 0.19], [0.41, 7.44, 0.28], [6.45, 0.89, 3.8], [0.18, 9.31, 9.46], [0.51, 5.25, 11.05], [9.64, 5.24, 5.31], [8.05, 4.12, 1.21], [0.99, 4.34, 6.92], [1.2, 1.37, 8.25], [10.56, 11.04, 7.06], [4.97, 2.55, 6.33], [7.61, 8.37, 8.12], [2.95, 5.25, 10.42], [4.11, 3.39, 9.38], [1.58, 6.59, 8.01], [5.26, 1.48, 1.03], [0.27, 0.66, 2.11], [9.4, 5.12, 2.98], [9.97, 9.69, 4.26], [4.67, 10.71, 6.43], [4.36, 7.77, 7.94], [3.89, 5.36, 6.06], [6.91, 1.39, 6.01], [8.96, 2.32, 10.9], [6.7, 0.16, 8.8], [5.66, 4.79, 0.32], [6.89, 2.49, 9.67], [3.34, 5.73, 2.85], [3.98, 7.63, 1.15], [9.32, 0.32, 3.04], [9.82, 7.4, 3.61], [5.15, 9.68, 0.87], [10.95, 2.37, 5.68]]}}, "density": {"method": "It's an input.", "g_per_cm3": 2.61}, "pressure": {"method": "The static pressure at that density, in r²SCAN+rVV10 by our DFT code.", "known_error": "It was within 1.5 GPa of VASP's in 19 films. It depends on the quench, and isn't a prediction of a deposited film's stress.", "gpa": -5.1}, "thermal_conductivity": {"method": "Calculated by the harmonic theory of Allen and Feldman, in r²SCAN+rVV10 without spin, by our plane-wave PAW DFT code. That relaxed the cell's atoms again at its volume, to 0.003 eV/Å, and found its force constants by perturbation theory, at 500 eV and the k-point (¼, ¼, ¼). They were interpolated to 4×4×4 wavevectors, with the long-ranged forces of the Born charges. A mode's diffusivity sums its couplings to the others by the heat flux, and we gave that sum's delta function a Gaussian's standard deviation of 1.4 meV, which is four spacings of the lower half of the modes. The modes have Bose–Einstein statistics, and the structure is frozen at every temperature. Anharmonicity, the long free paths of sound waves, any electrons' heat and a film's interfaces are left out.", "known_error": "It failed its check, and can read far too low. For 17 films of silicon nitride, silicon and carbon at room temperature, it gave a median 0.7 of the measured value, and 0.4 to 1.0 for eight in ten. It told them apart no better than one constant does. Hydrogenated silicon came out at a third of the measured value, and a bulk diamond-like carbon at under a tenth. Three carbon films read 0.8 to 1.5 at room temperature, and 0.4 to 0.9 at 100 K.", "cautions": ["Some of these results are doubtful; see the notes after them."], "at_300_k_w_per_m_k": 0.864, "along_x_y_and_z_at_300_k_w_per_m_k": [0.802, 0.939, 0.852], "by_temperature_w_per_m_k": {"100 K": 0.422, "150 K": 0.612, "200 K": 0.733, "250 K": 0.812, "300 K": 0.864, "400 K": 0.926, "500 K": 0.959, "600 K": 0.979}, "notes_on_the_results": {"cautions": ["In this cell, halving or doubling the Gaussian changes the value at 100 K by 20%."]}}, "dielectric_response": {"method": "Perturbation theory in r²SCAN+rVV10 by our DFT code, on a shifted 2×2×2 mesh, with the ions' part from the harmonic modes at Γ. One soft mode can dominate that part in a cell.", "known_error": "These weren't checked against measurements, and defect levels in a quenched cell's gap can inflate them. In 16 cells the electronic constant was a median 7% above that of a method in VASP, and the static one 11%.", "electronic_dielectric_constant": 11.5, "static_dielectric_constant": 15.1, "mean_born_charges_e": {"C": -2.88, "O": -2.65, "Si": 1.59}}, "run_times": ["r²SCAN+rVV10 relaxation, perturbation theory with a field and Allen–Feldman sums in our DFT code (100 atoms): 849 s on 16 vCPUs (AMD EPYC)."]}